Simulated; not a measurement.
{"formula": "KI", "space_group": "Fm-3m", "property": "relaxed structure and ground state", "method": {"name": "PBE0", "program": "dft", "in_general": "The crystal is relaxed with density functional theory in a plane-wave PAW code, using PBE0, a hybrid functional with a quarter of exact exchange, with spin. DFT starts from a learned potential's guess (PET-MAD or PET-OMat) where that lies near the starting structure, and from the starting structure too where the guess goes far. A few collinear magnetic orders are tried wherever a moment survives, and the relaxation keeps the starting symmetry unless such an order lowers it. All this is at 0 K, for perfectly ordered crystals, without zero-point energy, spin–orbit coupling, a Hubbard U or long-range dispersion forces. Here r²SCAN relaxes each crystal first and searches its magnetic orders. PBE0 then relaxes it again on a coarser k-mesh, and its energy is corrected to the usual mesh by the change that r²SCAN shows between the two. In HSE06, where we tested it, that leaves an error of about 2 meV per atom in an insulator, and up to 20 in a metal. Where both functionals give a crystal no moments and a gap of over 0.15 eV, and r²SCAN shows that the coarser mesh displaces its structure, that is corrected in the same way.", "caveats": ["Spin–orbit coupling, which is left out, may narrow this gap. In our tests on 207 iodides, pooled over methods from PBE and r²SCAN to hybrids and G₀W₀, it took 0.2 eV off the gap in the median, and up to 0.5."]}, "values": {"volume_Å3_per_atom": 45.64, "density_g_per_cm3": 3.02, "formation_energy_eV_per_atom": -1.646, "band_gap_eV": 5.57, "least_direct_gap_eV": 5.57, "magnetic_order": "none"}, "structure": {"cell": {"a": 7.147}, "sites": [["K", "4a", 0, 0, 0], ["I", "4b", 0.5, 0.5, 0.5]], "relaxed_in": "PBE0", "starting_structure": "a measured one from the Crystallography Open Database", "before_relaxation": {"space_group": "Fm-3m", "cell": {"a": 7.049}, "sites": [["K", "4a", 0, 0, 0], ["I", "4b", 0.5, 0.5, 0.5]]}}, "measured": ["Measured at an unlisted temperature: a = 7.066 Å (Wyckoff, Crystal Structures, volume 1, 1963; COD 9008654). The relaxed volume is 3.5% larger.", "The calculation began from the structure of COD 9009735 (the Crystallography Open Database).", "That cell is probably in kX units, and so 0.2% too short, which makes its volume 0.6% too small."], "notes_on_the_results": {"notes": ["Relaxed KI: space group Fm-3m, 2 atoms in the primitive cell, 45.64 Å³ per atom, 3.02 g/cm³", "Neighbours: K has 6 I at 3.57 Å [KI₆ octahedron]. I has 6 K at 3.57 Å.", "Formation energy: −1.646 eV per atom, from bcc K (space group Im-3m) and solid I₂ (space group Cmce).", "Magnetism: no moments.", "r²SCAN had relaxed the crystal to 44.60 Å³ per atom.", "Band gap (PBE0): 5.57 eV, direct, at Γ. Spin–orbit coupling, which is left out, may narrow this gap. In our tests on 207 iodides, pooled over methods from PBE and r²SCAN to hybrids and G₀W₀, it took 0.2 eV off the gap in the median, and up to 0.5. On this structure r²SCAN's gap is 4.52 eV, and direct."]}, "run_times": {"this_calculation": ["r²SCAN single point, 3 runs (2 atoms): from 2 s (432 k-points) to 5 s (5×5×5 k-mesh, spin-polarised) on 4 vCPUs (Intel Xeon), summing to 10 s.", "r²SCAN relaxation, 2 runs (2 atoms): 2 s (5×5×5 k-mesh, 4 steps) and 2 s (432 k-points, 2 steps) on 4 vCPUs (Intel Xeon).", "PBE0 relaxation (2 atoms, 3×3×3 k-mesh, 4 steps): 19 s on 16 vCPUs (Intel Xeon).", "r²SCAN single point with band energies, 2 runs (2 atoms, 5×5×5 k-mesh): 2 s (bands at 2 k-points) and 4 s (bands at 29 k-points) on 4 vCPUs (Intel Xeon).", "PBE0 single point (2 atoms, 4×4×4 k-mesh): 3 s on 16 vCPUs (Intel Xeon).", "Together these used 7.2 vCPU-minutes."]}}